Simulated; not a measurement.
{"formula": "BaYB12", "space_group": "Fm-3m", "property": "relaxed structure and formation energy", "method": {"name": "r²SCAN", "program": "dft", "known_error": "On alloys and other crystals with few anions or none in our tests, it missed measured formation enthalpies by 0.05 eV per atom and volumes by 1.5% on average. Its competing phases and elements may have used any of our builds. Put on one zero, their energies agreed within 0.13 meV per atom in nine of ten, but about one magnetic run in fifty ended in another state."}, "notes": ["A learned potential took the relaxation's first steps, and DFT finished it. No distortion of lower symmetry was looked for, except any that an order of spins or orbitals brings, so the crystal may be unstable against one.", "The hull is built from a list of measured and predicted phases of these elements, in the same method. Most of those were relaxed by a learned potential and then loosely by DFT, which in a few left the potential's cell as it was.", "In our tests the cohesive energies of 22 transition metals missed by 0.4 eV per atom on average, and a compound carries its elements' errors in proportion.", "The states at the Fermi level are averaged over about 0.1 eV."], "values": {"formation_energy_eV_per_atom": -0.483, "energy_above_hull_meV_per_atom": 9, "cohesive_energy_eV_per_atom": 6.23, "band_gap_eV": 0.0, "states_at_fermi_level_per_eV_per_atom": 0.07, "unenhanced_sommerfeld_coefficient_mJ_per_K2_per_mol_of_atoms": 0.16, "density_g_per_cm3": 4.07, "volume_Å3_per_atom": 10.38, "magnetic_order": "none", "dimensions_of_bonding": 3, "is_polar": false, "nearest_neighbours_Å": {"B–B": 1.68, "Ba–B": 3.07, "Y–B": 3.07}, "neighbours": {"Ba": "24 B at 3.07 Å", "Y": "24 B at 3.07 Å", "B": "5 B (1 at 1.68 and 4 at 1.76 Å), 2 Ba at 3.07 Å and 2 Y at 3.07 Å"}, "lowest_mixture_of_other_formulas": [{"formula": "Ba2YB18", "space_group": "P4/mmm", "share_of_atoms": 0.75, "formation_energy_eV_per_atom": -0.496, "structure_is_by_analogy": true}, {"formula": "YB4", "space_group": "P4/mbm", "share_of_atoms": 0.134, "formation_energy_eV_per_atom": -0.66, "structure_is_from": "the Materials Project"}, {"formula": "YB12", "space_group": "Fm-3m", "share_of_atoms": 0.116, "formation_energy_eV_per_atom": -0.265, "structure_is_from": "the Materials Project"}], "energy_above_that_mixture_meV_per_atom": 8}, "structure": {"cell": {"a": 8.347}, "sites": [["Ba", "4a", 0, 0, 0], ["Y", "4b", 0.5, 0.5, 0.5], ["B", "48g", 0.1008, 0.25, 0.25]], "relaxed_in": "r²SCAN", "before_relaxation": {"source": "a calculated one from the Alexandria database", "space_group": "Fm-3m", "cell": {"a": 8.372}, "sites": [["Ba", "4a", 0, 0, 0], ["Y", "4b", 0.5, 0.5, 0.5], ["B", "48g", 0.1008, 0.25, 0.25]]}}, "notes_on_the_results": {"notes": ["The formation energy is relative to bcc Ba, hcp Y (ferromagnetic in r²SCAN, unlike the real metal; the moments lower that metal by about 40 meV per Y atom) and α-rhombohedral B.", "The crystal lies 9 meV per atom above another structure of this formula, one built by analogy with a form of BaLaB₁₂, in space group P4/mmm. That structure has a formation energy of −0.492 eV per atom and 10.4 Å³ per atom, and is listed with 14 atoms in its primitive cell. On its own mesh of k-points, that structure's gap is zero in r²SCAN.", "No moments survive from a start with parallel spins."]}, "run_times": {"relaxation_and_ground_state": ["The learned potential PET-MAD, first guess at the structure, which DFT may not use (14 atoms): 13 s on 4 vCPUs (Intel Xeon).", "r²SCAN single point, 4 runs (14 atoms): from 5 s (6×6×6 k-mesh, light settings) to 8 s (4×4×4 k-mesh, spin-polarised) on 4 vCPUs, summing to 27 s.", "r²SCAN relaxation (14 atoms, 7×7×7 k-mesh, 5 steps): 6 s on 16 vCPUs (AMD EPYC).", "r²SCAN single point with band energies (14 atoms, 7×7×7 k-mesh, bands at 68 k-points): 8 s on 4 vCPUs (Intel Xeon).", "Together these used 4.8 vCPU-minutes."]}}